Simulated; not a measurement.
{"title": "The residual resistivity of CuAl2 (θ phase) with Ru on sites of Cu, 6.2 for each 100 of all its sites, which is 19% of its Cu sites", "composition, at.%": {"Cu": 27.1, "Al": 66.7, "Ru": 6.2}, "the perfect crystal": "CuAl2 (θ phase), I4/mcm (140)", "series": ["The residual resistivity of CuAl2 (θ phase) with Ru on sites of Cu", "The residual resistivity of CuAl2 (θ phase) with defects, about 6 for each 100 of all the crystal's sites", "The residual resistivity of aluminides with Ru on sites of the other element, about 6 for each 100 of all the crystal's sites"], "method": "The Kubo–Greenwood formula, summed by our own script on the levels and velocities of plane-wave PAW DFT in VASP 6.6.1, in r²SCAN, PBEsol and LDA, all on structures that PBEsol relaxed at 400 eV on 2×2×2 k-points. Each method has one self-consistent run on each cell, on 8 other inequivalent k-points, at 400 eV, with a Gaussian smearing of 0.1 eV and the PBE PAW datasets Al, Cu and Ru. The runs have no spin, and no moments were tried. A periodic cell conducts perfectly by itself, so each one's conductivity, as a mean over directions, was summed with an added scattering rate η of 0.1 to 0.5 eV (a Lorentzian's half width), and fitted to 1/(ρ + aη) + cη. The result is the cells' mean ρ, and the extrapolation is our own. The atoms are at rest, so it leaves out phonons, as well as grain boundaries, surfaces, spin–orbit coupling and localisation beyond the cell.", "structures found by": "Three supercells of different shapes each had 70 Cu and 140 Al sites. In each, 13 random Cu atoms were replaced by Ru. Each cell was shaken and relaxed on the learned potential PET-MAD, and PBEsol then relaxed its atoms and its cell. The disorder is frozen in, and wasn't annealed. We didn't calculate whether the crystal would hold so much, or would hold it in this form, so a real film may instead have other defects, clusters or a second phase.", "our tests": "We compared about 680 of our results with about 3 defects for each 100 sites, in PBEsol, with the dilute limit by another method and program, which they needn't match exactly. In hosts with ample carriers, about 530 defects with no spin gave a median of 0.99 times that limit, with four fifths between 0.78 and 1.22 times, and all between 0.3 and 2.5. Another 70 weak scatterers, whose limit is under 5 µΩ·cm, gave 0.8 to 2.3 times, and 34 that were run with spin 0.2 to 1.9. In semimetals and other hosts with few carriers, 46 gave 0.1 to 3.3 times. That leaves out the cases that we call unresolved and ten whose guests lay in another place, and no larger amount was compared. The functionals share these errors, so their spread is no bound on them.", "lab check": "This method narrowly passed its lab check on crystals. r²SCAN (or PBEsol, for three with moments) was off by a factor of 1.32 on average, where our limit for passing is 1.35, against the measured residual resistivities of 21 crystals with 2 to 26% of vacancies or solutes. It gave 0.6 to 1.3 times the measured value, but 3.5 times for one nitride whose perfect crystal is unstable. It put in the right order all ten pairs that differ only in amount, and whose measured values differ by over 20%. None had interstitials or exchanged atoms, and none was of NiAl, TiN, Ru, Mo, Rh or Ir.", "results": {"r²SCAN": {"the residual resistivity, in µΩ·cm": 35.4, "the same from each cell alone, µΩ·cm": [39.7, 31.8, 34.6], "the same from η of 0.2 to 0.6 eV, µΩ·cm": 36.8, "the same for the perfect crystal, which should give zero, µΩ·cm": 0.8, "states at the Fermi level, per eV and atom": 0.36, "the perfect crystal's states there": 0.29}, "PBEsol": {"the residual resistivity, in µΩ·cm": 33.4, "the same from each cell alone, µΩ·cm": [38.4, 29.4, 32.4], "the same from η of 0.2 to 0.6 eV, µΩ·cm": 34.8, "the same for the perfect crystal, which should give zero, µΩ·cm": 0.7, "states at the Fermi level, per eV and atom": 0.39, "the perfect crystal's states there": 0.31}, "LDA": {"the residual resistivity, in µΩ·cm": 32.9, "the same from each cell alone, µΩ·cm": [38.1, 28.8, 31.8], "the same from η of 0.2 to 0.6 eV, µΩ·cm": 34.2, "the same for the perfect crystal, which should give zero, µΩ·cm": 0.7, "states at the Fermi level, per eV and atom": 0.39, "the perfect crystal's states there": 0.31}}, "the methods' range, as % of their mean": 7, "the resistivity over the number of defects for each 100 of all the sites, µΩ·cm": {"r²SCAN": 5.7, "PBEsol": 5.4, "LDA": 5.3}, "each element's rough share of the states at the Fermi level within the atoms' spheres, in r²SCAN, %": {"Cu": 36, "Al": 37, "Ru": 28}, "the relaxed cells, in PBEsol": {"density, g/cm³": 4.69, "the perfect crystal's density, g/cm³": 4.49, "swelling over the perfect crystal with as many sites, % by volume (unsure by 0.5 points or more)": 1.3, "the largest principal strain of any cell against the perfect crystal, at equal volumes, % (unsure by up to 2 points)": 0.5, "rms move of the atoms from their sites, Å": 0.07, "shortest and typical distance from an atom of the first element to the nearest of the second, Å": {"Ru–Ru": [2.52, 4.29], "Ru–Cu": [2.45, 2.5], "Ru–Al": [2.48, 2.52], "Cu–Cu": [2.3, 2.37], "Cu–Al": [2.5, 2.53], "Al–Al": [2.68, 2.73]}}, "the first cell": {"vectors, Å": [[-12.024, -6.013, 4.833], [-6.016, 12.008, -4.864], [-3.045, -9.044, -12.207]], "atoms, Å": [["Al", -17.09, -2.09, -9.79], ["Al", -16.12, -7.0, -7.35], ["Al", -16.11, -5.11, -9.86], ["Al", -17.12, -4.05, -7.28], ["Al", -14.06, 0.89, -12.15], ["Al", -13.02, -4.07, -9.71], ["Al", -13.05, -2.05, -12.2], ["Al", -14.07, -1.04, -9.74], ["Al", -5.05, -8.01, -9.88], ["Al", -10.07, -1.07, -12.18], ["Al", -10.07, 1.04, -14.73], ["Al", -11.06, 1.94, -12.06], ["Al", -14.1, -5.15, -7.28], ["Al", -13.08, -10.0, -4.95], ["Al", -13.0, -8.08, -7.37], ["Al", -14.14, -7.03, -4.85], ["Al", -11.11, -2.05, -9.62], ["Al", -10.03, -7.03, -7.31], ["Al", -10.07, -5.11, -9.67], ["Al", -11.13, -4.04, -7.24], ["Al", -8.07, 0.97, -12.11], ["Al", -7.08, -4.1, -9.69], ["Al", -7.08, -2.03, -12.15], ["Al", -8.04, -1.04, -9.62], ["Al", -8.1, -5.1, -7.26], ["Al", -13.02, 1.93, -9.76], ["Al", -7.02, -8.13, -7.36], ["Al", -8.07, -7.03, -4.88], ["Al", -5.11, -2.08, -9.7], ["Al", -10.0, 4.93, -12.13], ["Al", -4.04, -5.03, -9.8], ["Al", -5.06, -4.01, -7.34], ["Al", -11.08, -8.14, -4.83], ["Al", -16.02, -1.04, -7.4], ["Al", -16.02, 0.89, -9.81], ["Al", -17.1, 2.01, -7.41], ["Al", -14.12, 0.9, -7.29], ["Al", -13.05, -4.01, -4.84], ["Al", -13.03, -2.11, -7.28], ["Al", -14.12, -1.0, -4.86], ["Al", -11.1, 3.92, -9.68], ["Al", -9.99, -1.01, -7.21], ["Al", -10.05, 0.93, -9.69], ["Al", -11.09, 1.99, -7.19], ["Al", -2.13, -5.07, -7.4], ["Al", -7.02, 1.98, -9.72], ["Al", -7.05, 3.89, -12.17], ["Al", -8.09, 5.0, -9.8], ["Al", -11.1, -2.11, -4.82], ["Al", -10.0, -7.01, -2.47], ["Al", -10.0, -5.08, -4.79], ["Al", -11.07, -3.96, -2.42], ["Al", -8.08, 0.92, -7.2], ["Al", -6.99, -4.01, -4.84], ["Al", -7.01, -2.14, -7.19], ["Al", -8.08, -0.97, -4.83], ["Al", -17.1, -2.11, -5.0], ["Al", -3.96, -1.02, -7.29], ["Al", -16.06, -5.11, -4.91], ["Al", -5.07, 2.0, -7.26], ["Al", -5.09, -2.08, -4.82], ["Al", -10.06, 5.06, -7.29], ["Al", -4.02, -5.12, -4.82], ["Al", -5.1, -4.02, -2.48], ["Al", -14.12, -5.06, -2.45], ["Al", -19.02, 2.01, -4.99], ["Al", -13.05, -8.14, -2.49], ["Al", -2.06, -0.97, -4.9], ["Al", -11.09, -8.08, -0.09], ["Al", -15.99, -0.94, -2.54], ["Al", -15.99, 0.93, -5.04], ["Al", -17.11, 2.02, -2.6], ["Al", -8.08, -5.09, -2.44], ["Al", -12.98, 2.03, -4.91], ["Al", -12.98, 3.92, -7.34], ["Al", -14.1, 5.03, -4.88], ["Al", -14.05, 0.96, -2.5], ["Al", -12.97, -3.93, -0.11], ["Al", -13.0, -2.06, -2.47], ["Al", -14.06, -0.93, -0.08], ["Al", -11.07, 3.96, -4.84], ["Al", -9.96, -0.93, -2.44], ["Al", -9.99, 0.94, -4.86], ["Al", -11.08, 2.05, -2.5], ["Al", -8.04, 6.88, -7.41], ["Al", -6.93, 2.04, -4.86], ["Al", -6.95, 3.96, -7.33], ["Al", -8.02, 5.07, -5.0], ["Al", -11.05, -2.02, -0.01], ["Al", -15.98, 5.07, -2.62], ["Al", -9.96, -5.04, -0.06], ["Al", -11.07, -3.91, 2.34], ["Al", -8.03, 0.95, -2.49], ["Al", -6.96, -3.93, 0.02], ["Al", -6.95, -2.04, -2.43], ["Al", -8.05, -0.95, -0.01], ["Al", -5.06, 4.0, -5.0], ["Al", -3.97, -0.94, -2.45], ["Al", -3.96, 0.94, -4.87], ["Al", -5.07, 2.05, -2.47], ["Al", -2.05, 0.96, -2.56], ["Al", -7.0, 8.02, -5.02], ["Al", -0.95, -2.01, -2.54], ["Al", -2.01, -0.97, -0.07], ["Al", -14.08, 6.97, -2.41], ["Al", -13.03, 2.11, -0.08], ["Al", -12.96, 3.98, -2.48], ["Al", -17.12, -4.01, -12.25], ["Al", -4.99, -2.04, 0.0], ["Al", -9.98, 5.09, -2.48], ["Al", -9.96, 6.97, -4.85], ["Al", -11.01, 8.09, -2.49], ["Al", -14.05, -5.05, -12.23], ["Al", -12.98, -9.97, -9.83], ["Al", -9.95, 1.03, -0.04], ["Al", -14.03, -6.92, -9.79], ["Al", -8.0, 6.99, -2.46], ["Al", -6.99, 2.04, -0.06], ["Al", -6.93, 4.01, -2.45], ["Al", -11.05, -4.01, -12.28], ["Al", -17.07, 4.04, -0.13], ["Al", -3.96, 5.09, -2.43], ["Al", -16.03, 1.01, -0.16], ["Al", -8.08, -1.02, -14.62], ["Al", -11.11, -8.01, -9.79], ["Al", -16.04, -0.99, -12.22], ["Al", -10.01, -11.08, -9.8], ["Al", -11.07, -10.01, -7.37], ["Al", -8.06, -5.05, -12.26], ["Al", -6.99, -10.03, -9.81], ["Al", -3.97, 1.04, -0.02], ["Al", -8.03, -7.01, -9.79], ["Al", -17.11, -8.01, -9.89], ["Al", -4.02, -6.94, -12.25], ["Al", -12.99, -1.99, 2.3], ["Al", -5.07, -4.03, -12.31], ["Al", -14.07, -11.03, -7.45], ["Al", -19.11, -4.03, -9.9], ["Al", -19.05, -2.05, -12.29], ["Al", -20.11, -1.04, -9.83], ["Cu", -18.11, -5.97, -8.58], ["Cu", -15.07, -3.05, -10.99], ["Cu", -15.09, -3.09, -8.56], ["Cu", -12.05, 0.01, -13.42], ["Cu", -15.05, -9.02, -6.27], ["Cu", -12.06, -6.09, -5.94], ["Cu", -9.1, -3.08, -10.85], ["Cu", -9.05, -3.05, -8.46], ["Cu", -9.06, -9.03, -6.13], ["Cu", -15.04, 2.9, -8.56], ["Cu", -6.02, -6.11, -8.48], ["Cu", -6.05, -6.03, -6.16], ["Cu", -18.09, -0.1, -8.61], ["Cu", -18.06, 0.0, -6.24], ["Cu", -15.03, -3.06, -6.12], ["Cu", -15.09, -3.04, -3.69], ["Cu", -12.05, -0.04, -8.38], ["Cu", -12.06, -0.07, -6.04], ["Cu", -9.02, 2.95, -8.39], ["Cu", -12.06, -6.03, -3.63], ["Cu", -12.05, -6.04, -1.28], ["Cu", -9.07, -3.08, -6.02], ["Cu", -9.04, -3.0, -3.62], ["Cu", -6.06, -0.02, -8.38], ["Cu", -6.01, -0.07, -6.04], ["Cu", -12.06, 6.01, -6.0], ["Cu", -3.07, -3.06, -6.02], ["Cu", -2.99, -3.03, -3.68], ["Cu", -6.01, 5.95, -8.72], ["Cu", -15.02, 3.0, -6.15], ["Cu", -15.05, 2.95, -3.75], ["Cu", -15.03, -3.02, -1.27], ["Cu", -3.04, 3.07, -3.72], ["Cu", -12.02, -0.02, -3.66], ["Cu", -12.0, 0.03, -1.24], ["Cu", -9.05, 2.99, -6.06], ["Cu", -8.97, 3.04, -3.7], ["Cu", -12.03, -5.97, 1.09], ["Cu", -12.02, -5.97, 3.45], ["Cu", -9.0, -3.0, -1.22], ["Cu", -9.0, -3.0, 1.18], ["Cu", -6.0, 0.01, -3.65], ["Cu", -6.0, -0.02, -1.21], ["Cu", -9.06, 9.0, -6.23], ["Cu", -15.03, 3.07, -1.41], ["Cu", -12.05, 6.01, -3.64], ["Cu", -12.01, 6.03, -1.22], ["Cu", -11.99, 0.04, 1.16], ["Cu", -15.09, -8.99, -8.65], ["Cu", -9.02, 3.0, -1.38], ["Cu", -5.99, 5.99, -3.71], ["Cu", -12.06, -12.03, -8.6], ["Cu", -12.06, -12.01, -6.15], ["Cu", -9.07, -9.03, -11.0], ["Cu", -9.02, -9.08, -8.59], ["Cu", -2.97, 2.98, -1.36], ["Cu", -9.09, 2.93, -13.42], ["Ru", -6.08, -0.09, -10.9], ["Ru", -12.04, -0.11, -10.91], ["Ru", -15.11, -9.06, -3.72], ["Ru", -12.05, -6.05, -8.42], ["Ru", -9.07, 2.96, -10.89], ["Ru", -6.07, -6.06, -3.66], ["Ru", -5.99, 6.02, -6.21], ["Ru", -8.95, 8.99, -3.71], ["Ru", -18.16, -6.06, -11.09], ["Ru", -12.01, -5.98, -11.1], ["Ru", -9.04, -3.02, -13.41], ["Ru", -6.06, -5.97, -11.02], ["Ru", -9.05, 3.04, -15.95]]}, "run_times": ["relaxations with the learned potential PET-MAD, and not DFT, 4 runs (210 atoms): 43 to 53 s each on 4 vCPUs (AMD EPYC).", "PBEsol relaxation, in VASP, 5 runs (210 atoms): 405 to 5,145 s each on 32 vCPUs (AMD EPYC, Intel Xeon).", "r²SCAN single point with optical matrix elements, in VASP, 6 runs (210 atoms): 1,344 to 3,874 s each on 32 vCPUs (AMD EPYC, Intel Xeon).", "PBEsol single point with optical matrix elements, in VASP, 6 runs (210 atoms): 1,406 to 2,813 s each on 32 vCPUs (AMD EPYC, Intel Xeon).", "LDA single point with optical matrix elements, in VASP, 6 runs (210 atoms): 1,351 to 3,512 s each on 32 vCPUs (AMD EPYC)."]}